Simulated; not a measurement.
{"formula": "CdIn2Te4", "space_group": "I-4", "property": "relaxed structure and ground state", "method": {"name": "HSEsol", "program": "dft", "in_general": "The crystal is relaxed with density functional theory in a plane-wave PAW code, using HSEsol, a hybrid of PBEsol with a quarter of exact exchange at short range, with spin. DFT starts from a learned potential's guess (PET-MAD or PET-OMat) where that lies near the starting structure, and from the starting structure too where the guess goes far. A few collinear magnetic orders are tried wherever a moment survives, and the relaxation keeps the starting symmetry unless such an order lowers it. All this is at 0 K, for perfectly ordered crystals, without zero-point energy, spin–orbit coupling, a Hubbard U or long-range dispersion forces. Here r²SCAN relaxes each crystal first and searches its magnetic orders. HSEsol then relaxes it again on a coarser k-mesh, and its energy is corrected to the usual mesh by the change that r²SCAN shows between the two. In HSE06, where we tested it, that leaves an error of about 2 meV per atom in an insulator, and up to 20 in a metal. Where both functionals give a crystal no moments and a gap of over 0.15 eV, and r²SCAN shows that the coarser mesh displaces its structure, that is corrected in the same way.", "caveats": ["Spin–orbit coupling, which is left out, may narrow this gap. In our tests on 257 tellurides, pooled over methods from PBE and r²SCAN to hybrids and G₀W₀, it took 0.2 eV off the gap in the median, and up to 0.6.", "HSEsol keeps HSE06's screening length, which HSE06's authors chose partly by its agreement with 13 solids' measured band gaps, and this crystal may have been among them."]}, "structure": {"cell": {"a": 6.26, "c": 12.365}, "sites": [["Cd", "2a", 0, 0, 0], ["In", "2b", 0, 0, 0.5], ["In", "2c", 0, 0.5, 0.25], ["Te", "8g", 0.2245, 0.2708, 0.6375]], "relaxed_in": "HSEsol", "starting_structure": "a measured one from the Crystallography Open Database", "before_relaxation": {"space_group": "I-4", "cell": {"a": 6.205, "c": 12.401}, "sites": [["Cd", "2a", 0, 0, 0], ["In", "2b", 0, 0, 0.5], ["In", "2c", 0, 0.5, 0.25], ["Te", "8g", 0.24, 0.26, 0.63]]}}, "values": {"volume_Å3_per_atom": 34.62, "density_g_per_cm3": 5.84, "formation_energy_eV_per_atom": -0.471, "band_gap_eV": 1.65, "least_direct_gap_eV": 1.65, "magnetic_order": "none"}, "measured": ["Measured at an unlisted temperature: a = 6.205 Å and c = 12.401 Å (Hahn et al., Zeitschrift für anorganische und allgemeine Chemie 279, 241, 1955; COD 1537379). The relaxed volume is 1.5% larger. In the measured cell, the relaxed fractional coordinates put every atom within 0.15 Å of its measured place."], "notes_on_the_results": {"notes": ["Relaxed CdIn₂Te₄: space group I-4, 7 atoms in the primitive cell, 34.62 Å³ per atom, 5.84 g/cm³", "Neighbours: Cd has 4 Te at 2.81 Å [CdTe₄ tetrahedron]. In1 has 4 Te at 2.78 Å [InTe₄ tetrahedron, angles 105 to 112°]. In2 has 4 Te at 2.79 Å [InTe₄ tetrahedron, angles 104 to 120°]. Te has 2 In at 2.78 and 2.79 Å and 1 Cd at 2.81 Å.", "Formation energy: −0.471 eV per atom, from hcp Cd (space group P6_3/mmc), tetragonal In (space group I4/mmm) and trigonal Te (space group P3_121).", "Magnetism: no moments.", "r²SCAN had relaxed the crystal to 36.36 Å³ per atom.", "Band gap (HSEsol): 1.65 eV, direct, at Γ. Spin–orbit coupling, which is left out, may narrow this gap. In our tests on 257 tellurides, pooled over methods from PBE and r²SCAN to hybrids and G₀W₀, it took 0.2 eV off the gap in the median, and up to 0.6. On this structure r²SCAN's gap is 1.46 eV, and direct."]}, "run_times": {"this_calculation": ["r²SCAN single point, 3 runs (7 atoms): from 6 s (3×3×3 k-mesh) to 23 s (6×6×6 k-mesh) on 4 vCPUs (Intel Xeon 6975P-C), summing to 40 s.", "r²SCAN relaxation (7 atoms, 36 k-points, 5 steps): 10 s on 4 vCPUs (AMD EPYC 9R45).", "r²SCAN relaxation (7 atoms, 144 k-points, 5 steps): 10 s on 16 vCPUs (AMD EPYC).", "HSEsol relaxation (7 atoms, 3×3×3 k-mesh, 5 steps): 4.5 min on 16 vCPUs (AMD EPYC).", "r²SCAN single point with band energies, 2 runs (7 atoms, 36 k-points): 9 s (bands at 18 k-points) and 16 s (bands at 62 k-points) on 4 vCPUs (Intel Xeon 6975P-C).", "HSEsol single point with band energies (7 atoms, 75 k-points, bands at 4 k-points): 76 s on 16 vCPUs (Intel Xeon Platinum 8488C).", "Together these used 1.7 vCPU-hours."]}}